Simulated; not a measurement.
{"step": "Ru(CH2CHCH2)* + O* → Ru(CH2CHCH)* + OH*", "face": "Ru(0001)", "about": "Part of a network of reactions for the thermal atomic layer deposition of Ru on itself. The slab was cut from the crystal at rev-vdW-DF2's lattice (a = 2.711, c = 4.276 Å), and is 6.4 Å thick, with its lowest 50% of atoms held. In rev-vdW-DF2's tests of this slab with Cl, CO and an adatom, a finer k-mesh than the energies' moved an energy of adsorption by up to 0.01 eV (0.5%), a wider cell (where the site was the same) by 0.01 eV (0.6%), and more held layers by 0.07 eV (3.3%), where the percentages are of those energies' mean size.", "method": "Plane-wave PAW DFT in our DFT code. rev-vdW-DF2 made the structures and vibrations, from starts that learned potentials proposed, and r²SCAN+rVV10, optB88-vdW and RPBE are single points on those structures. optB88-vdW is close kin to rev-vdW-DF2, so their agreement shows little, and RPBE has no dispersion, so it binds large fragments too weakly. A star marks what is adsorbed. Each fragment is alone in its cell on a clean face, where a film that grows is crowded and rough. Energies are electronic, with no zero-point energy unless they say so. The slab is Ru64, with its lowest 32 atoms held, in a cell of 1.02 nm² by 25 Å, with a dipole correction. Its k-mesh is 2×2 shifted for structures and 3×3 shifted for energies, which are extrapolated from a Gaussian smearing of 0.2 eV. Each energy had a search for lower electronic states. rev-vdW-DF2's also tested for a magnet, and the other methods have spin only where it found one. Wavenumbers are with the slab held still, so by the reduced mass the stretch of a bond to one of its atoms is too low, by up to about half where that atom is much the lighter. Reactants and products are each at their lowest found, and apart, from runs that aren't among those timed here. Atoms count as bonded within 1.22 times the sum of their covalent radii plus 0.1 Å, and hollows of different stacking aren't told apart.", "search": "The learned potential PET-MAD began 18 scans and 40 guesses with the bonds half made, and refined the lowest, which it also tried at 24 other places. Another learned potential climbed from 32 copies of the lowest tops. DFT tried 4 of the lowest paths, and a lower one may exist. Moves between sites and conformers are taken to be faster than the step. One calculator jumped between all these structures, which is the likely cause of any warning on its trajectory's energy.", "known_errors": ["Against 15 barriers of small molecules on Ru, Rh, Ir and NiAl, derived from measurements (three are those of functionals that match molecular beams, one of them RPBE), the mean absolute error was 0.41 eV (46% of the mean size) in rev-vdW-DF2, 0.50 (55%) in r²SCAN+rVV10, 0.35 (39%) in optB88-vdW and 0.16 (18%) in RPBE. On average rev-vdW-DF2 put the 7 from the gas 0.56 eV (77%) too low, the 5 splittings on the surface 0.29 eV (31%) too low and the 3 recombinations 0.28 eV (22%) too high. In rev-vdW-DF2, 29 differences between them of over 0.2 eV (0.87 on average) were 58% off, and 86% had the right sign. So rev-vdW-DF2 missed our pass mark (0.2 eV and 25%, with differences under 50% off and 85% right in sign). RPBE met it. Trends between faces are barely tested. No measured case had a halogen, a precursor or a large ligand, or was on Mo or a silicide.", "In all 26 whole reactions that were checked against tabulated enthalpies (of metal halides, carbonyls and RuO₄), all four methods put the way from the gaseous precursor to the film too far uphill, by a mean 1.6 to 1.9 eV a molecule (47% to 57% of the mean size). Their spread doesn't show this error, and how it's shared among the steps is unknown.", "A random 162 steps were searched again on PET-MAD alone, about three times as hard and from another seed. In rev-vdW-DF2 its top was over 0.1 eV lower (about 14% of a typical barrier) in 24, and that much higher in 11. Only 10 of the lower ones were converged saddles that lead to the products, and those were at most 0.5 eV lower.", "As a test of the program alone, VASP made r²SCAN+rVV10 single points on the same structures for 1099 steps of smaller fragments without spin. Its barriers differed from our DFT code's by a mean 0.004 eV (0.6% of their mean size), and by at most 0.03."], "outcome": "The top is a saddle that was converged on DFT's forces, with a negative curvature along its mode. DFT relaxations from its two sides gave the structures before and after it. Those could stop at 0.05 eV/Å, so either may be a shelf and no true minimum.", "top_above_the_reactants_eV": {"rev-vdW-DF2": 1.59, "r²SCAN+rVV10": 1.69, "optB88-vdW": 1.69, "RPBE": 1.81, "range": "0.22 eV, 13% of their mean size (0.10 eV without RPBE)"}, "reaction_energy_eV": {"rev-vdW-DF2": 0.48, "r²SCAN+rVV10": 0.45, "optB88-vdW": 0.65, "RPBE": 0.93, "range": "0.48 eV, 76% of their mean size (0.20 eV without RPBE)", "signs": "agree"}, "rates": {"about": "By transition-state theory, at kT/h over the highest in free energy of the top and the two sides, with no tunnelling, diffusion or count of equivalent paths. Where two fragments meet, a constant is per site, and is to be multiplied by both coverages. The adsorbate's atoms vibrate harmonically on a rigid slab, with imaginary modes and those under 50 cm⁻¹ raised to that, which understates the entropy of what is loosely bound.", "°C": [200, 300, 400], "forward": {"rev-vdW-DF2_zero_point_change_to_the_top_eV": -0.18, "rev-vdW-DF2_prefactor_over_the_top_at_300_°C_per_s": "1.3e+12", "log10_rate_constant_per_s": {"rev-vdW-DF2": [-3.0, -0.3, 1.5], "r²SCAN+rVV10": [-4.1, -1.2, 0.8], "optB88-vdW": [-4.0, -1.2, 0.8], "RPBE": [-5.3, -2.2, 0.0], "range": [2.3, 1.9, 1.5], "range_without_RPBE": [1.1, 0.9, 0.7]}}, "backward": {"rev-vdW-DF2_zero_point_change_to_the_top_eV": -0.06, "rev-vdW-DF2_prefactor_over_the_top_at_300_°C_per_s": "9.1e+12", "log10_rate_constant_per_s": {"rev-vdW-DF2": [1.8, 3.7, 5.1], "r²SCAN+rVV10": [0.4, 2.6, 4.1], "optB88-vdW": [2.5, 4.4, 5.6], "RPBE": [4.3, 5.8, 6.9], "range": [3.9, 3.2, 2.8], "range_without_RPBE": [2.1, 1.8, 1.5]}}}, "in_rev-vdW-DF2": {"apart": {"Ru(CH2CHCH2)*": "Ru to 3 Ru", "O*": "O to 3 Ru", "Ru(CH2CHCH)*": "Ru to 4 Ru; C to 3 Ru; H to 1 Ru; C to 1 Ru", "OH*": "O to 3 Ru"}, "along_the_path": {"before": {"eV_against_the_top_on_the_structures_mesh": -1.47, "parting_C7–H8_Å": 1.09, "forming_H8–O10_Å": 3.13, "bonded": "Ru to 3 Ru; O to 3 Ru"}, "top": {"eV_against_the_top_on_the_structures_mesh": 0.0, "parting_C7–H8_Å": 1.42, "forming_H8–O10_Å": 1.22, "bonded": "Ru to 3 Ru; C to 1 Ru; O to 2 Ru"}, "after": {"eV_against_the_top_on_the_structures_mesh": -0.5, "parting_C7–H8_Å": 3.1, "forming_H8–O10_Å": 0.97, "bonded": "Ru to 3 Ru; C to 1 Ru; O to 3 Ru"}}, "at_the_top": {"bonds_to_the_slab_Å": {"Ru1–Ru(s)": [2.33, 2.47, 2.58], "C7–Ru(s)": [2.23], "O10–Ru(s)": [2.07, 2.08]}, "own_bonds_Å": {"Ru1–C2": 2.24, "Ru1–C5": 2.16, "C2–C5": 1.41, "Ru1–C7": 2.16, "C5–C7": 1.45, "H8–O10": 1.22}, "bader_charge_e": -0.73, "bader_charges_e": {"Ru1": 0.26, "C2": -0.17, "C5": -0.07, "C7": -0.4, "O10": -0.94}, "work_function_eV": {"clean": 5.3, "with_it": 4.68}, "d_band_centre_of_the_bonded_atoms_when_clean_eV": -1.46, "largest_move_of_a_slab_atom_Å": 0.15, "wavenumbers_cm-1": "1414i 67 103 131 175 183 211 276 288 343 455 462 497 554 665 768 846 915 931 1043 1115 1161 1191 1208 1366 1447 2936 3006 3017 3115", "structure_Å": "Ru1 0.00 0.00 1.84; C2 0.48 0.44 3.98; H3 1.29 -0.07 4.49; H4 -0.52 0.31 4.41; C5 0.75 1.55 3.15; H6 1.79 1.85 2.96; C7 -0.30 2.08 2.31; H8 -0.13 3.45 1.97; H9 -1.32 2.07 2.74; O10 -0.09 4.59 1.53; Ru(s) 1.37 -0.58 0.05; Ru(s) -0.11 1.89 0.10; Ru(s) -1.58 -0.59 0.04; Ru(s) -1.45 4.17 0.01; Ru(s) 1.25 4.17 0.02"}}, "run_times": ["a search for a fragment's poses with the learned potential PET-MAD (73 atoms): 487 s on 16 vCPUs (AMD EPYC).", "a search for a step's saddles with the learned potential PET-MAD (74 atoms): 553 s on 16 vCPUs (AMD EPYC).", "rev-vdW-DF2 search for a saddle and its ends in our DFT code, with the learned potential PET-MAD choosing the steps, 2 runs (74 atoms): 687 to 793 s each on 16 vCPUs (AMD EPYC, Intel Xeon).", "rev-vdW-DF2 relaxation of a slab in our DFT code (64 atoms): 29 s on 16 vCPUs (AMD EPYC).", "rev-vdW-DF2 single point on a slab in our DFT code, with a search for lower electronic states, 3 runs (64 to 74 atoms): 18 to 319 s each on 16 vCPUs (AMD EPYC).", "r²SCAN+rVV10 single point on a slab in our DFT code, with a search for lower electronic states, 2 runs (64 to 74 atoms): 115 to 289 s each on 16 vCPUs (AMD EPYC, Intel Xeon).", "optB88-vdW single point on a slab in our DFT code, with a search for lower electronic states, 2 runs (64 to 74 atoms): 35 to 53 s each on 16 vCPUs (AMD EPYC).", "RPBE single point on a slab in our DFT code, with a search for lower electronic states, 2 runs (64 to 74 atoms): 31 to 57 s each on 16 vCPUs (AMD EPYC).", "searches for saddles and their ends with a learned potential, and not DFT (74 atoms): 18 s on one shared H100.", "rev-vdW-DF2 force constants of an adsorbate by finite differences in our DFT code, 2 runs (74 atoms): 410 to 432 s each on 16 vCPUs (AMD EPYC)."]}